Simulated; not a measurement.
{"formula": "AmTiSiO5", "space_group": "Cc", "property": "Bader charges", "method": {"name": "r²SCAN+U (U = 1.4 eV on Ti), with Bader's analysis of the density", "program": "our DFT code", "known_error": "In our tests on over 100 crystals, our DFT code's and VASP's mean charges of an element differed by 0.01 e in the median, and by about 0.3 e at most, in perchlorates, where our DFT code's match a calculation with all the electrons."}, "notes": ["Sites are numbered by element in the order of the structure's list, and are given only where an element's atoms differ by 0.05 e or more.", "A Bader charge is not an oxidation state: in a salt it's usually smaller, and in an alloy it also counts how the atoms share the space.", "Our own script averages the atoms' charges, and gives any maximum of the density on a bond between two like atoms of a non-metal or metalloid to those atoms.", "The values leave out spin–orbit coupling.", "The remaining notes are on the crystal's structure and ground state.", "Nearly all the compounds of Am from which the hull is built are copies of like elements' compounds, so a missing competing phase is likelier than usual.", "A partly filled 5f shell has several states in r²SCAN, and a calculation can end in one that is up to 0.1 eV per atom above the lowest, with another gap and another ranking of the magnetic orders. An order of the 5f electrons can distort a crystal far more here than it really does: in our tests it strained a cubic one by 3.5%. In our tests against measurement, r²SCAN bound trivalent americium too weakly, by about 0.8 eV for each Am atom, and tetravalent by 0.4. So it can make americium divalent where it really isn't.", "The ground state's moments on americium are the spins alone, without the orbital moments that spin–orbit coupling brings. In trivalent americium, the usual kind, the orbital moment cancels the spin, so americium may really have no moment.", "r²SCAN puts the filled 5f levels of americium too high and the empty ones too low, so the real gap may be much wider than r²SCAN's, as it was by 1.5 to 2 eV in our tests of three dioxides.", "r²SCAN+U can choose the wrong magnetic order, or give one to a crystal that really has none."], "caution": "The crystal's structure or ground state is in some doubt; see the notes after the results.", "values": {"mean_charges_e": {"Am": 2.01, "Ti": 2.21, "Si": 3.31, "O": -1.5}, "charges_of_unlike_sites_e": {"O1": -1.27, "O2": -1.57, "O3": -1.57, "O4": -1.55, "O5": -1.56}, "mean_basin_volumes_Å3": {"Am": 18.2, "Ti": 7.7, "Si": 2.8, "O": 13.7}}, "structure": {"cell": {"a": 6.664, "b": 9.005, "c": 7.039, "beta": 112.85}, "sites": [["Am", "4a", 0, 0.1643, 0], ["Ti", "4a", 0.0087, 0.4963, 0.2729], ["Si", "4a", 0.0063, 0.1819, 0.5217], ["O", "4a", 0.0084, 0.4233, 0.0219], ["O", "4a", 0.1086, 0.2826, 0.3888], ["O", "4a", 0.1819, 0.0719, 0.6897], ["O", "4a", 0.3277, 0.4311, 0.8605], ["O", "4a", 0.4002, 0.2122, 0.1479]], "relaxed_in": "r²SCAN+U (U = 1.4 eV on Ti)", "starting_structure": "a guess, made by putting other elements into another crystal's structure, with its cell estimated from like compounds, by learned potentials and a fit to DFT's volumes"}, "ground_state": {"method": "r²SCAN+U", "program": "our DFT code", "energy_above_hull_meV_per_atom": 0, "magnetic_order": "antiferromagnetic", "kind_of_order_is_decided_in_this_method": false}, "notes_on_the_results": {"notes": ["The remaining notes are on the crystal's structure and ground state.", "The crystal's relaxation began in space group C2/c with 16 atoms in the primitive cell, and didn't keep that symmetry.", "The magnetic order is undecided, since the lowest states are too close to rank with confidence.", "The gap depends on the order: in r²SCAN+U and on the same k-points, another state, with a net moment of 7.0 μB per formula unit, has a gap that is 0.16 eV narrower."]}, "run_times": {"this_property": ["Our DFT code, r²SCAN+U single point with Bader charges (16 atoms, 504 k-points, spin-polarised): 5.5 min on 16 vCPUs (Intel Xeon)."]}}